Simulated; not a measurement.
{"material": "amorphous SiO₂/largely crystalline HfO₂ with an oxide layer of 75% Mo and 25% V", "family": "dipole layers between amorphous silica and largely crystalline hafnia", "design": {"dopant": "V", "codopant": "Mo", "share": 75}, "added_cations_1e14_per_cm2": {"Mo": 5.44, "V": 1.81}, "method": "Learned potentials made this structure. NEP89 quenched the two films, and PET-MAD relaxed them, and then, with every mass set to 25 u, melted the middle of the stack at 5000 K, held it at 3200 K for 4.5 ps, cooled it to 1400 K in 9 ps and then to 100 K, and relaxed it. r²SCAN at 500 eV (PAW, Γ point, dipole correction) then relaxed it for up to 12 steps, towards 0.12 eV/Å. Atoms tagged 0 stayed where the potentials put them, and those tagged 2 moved as one body. The undoped stacks' and crystalline oxides' values were calculated beforehand in the DFT code, with the same PAW files. A threshold shift is the vacuum step of a blank, which is the same stack with a layer of HfO₂, less this stack's.", "check_against_measurements": "This method missed its check: for six elements, differences between mean shifts were 0.32 V off, where 0.25 was allowed and predicting no change gives 0.44. That supports a large change's direction, and not its size. The other quantities are unchecked. No measured shift was compared for Mo. No measured shift was compared for V.", "limits": "There is no silicon channel, gate metal or fixed charge, and the layer was put at the interface by hand. The potentials have no explicit long-range electrostatics. PET-MAD's energies favour large dipoles more than r²SCAN's do, so it probably exaggerates differences between layers. The slab's free faces can set its gap. The melt's height is fixed by an assumed volume for each oxide, which the added thickness mostly repeats.", "note": "This is one small glass. Its step scatters from glass to glass by 0.6 to 1.2 V, depending on the layer, so only the mean of many is a prediction. A state's shares are as the DFT code divides it among the atoms, and another division would give other shares.", "zero_of_the_shifts": "The blank only adds HfO₂ to HfO₂, which should shift nothing, yet its vacuum step lies 0.26 ± 0.05 V from that of the stack with no layer, for an unknown cause. So the zero of these shifts is unsure by about that much, and those from the blank were mostly more negative than the measured ones. This layer's mean shift is negative from the blank and positive from the stack with no layer, so the calculation doesn't show which way it moves a threshold.", "threshold_shift_of_all_cells_V": {"mean": -0.216, "standard_error": 0.086, "cells": 121, "mean_from_the_stack_with_no_layer": 0.033}, "r2SCAN": {"vacuum_step_hafnia_less_silica_eV": -0.808, "slab_gap_eV": 2.169, "highest_filled_state_shares": {"O": 0.95, "Si": 0.0, "Hf": 0.04, "Mo": 0.0, "V": 0.0}, "lowest_empty_state_shares": {"O": 0.37, "Si": 0.02, "Hf": 0.01, "Mo": 0.6, "V": 0.0}, "threshold_shift_V": -0.736, "largest_force_left_eV_per_angstrom": 0.085, "dopants": {"Mo": {"effective_coordination_number": 4.18, "oxygen_bond_angstrom": 1.799, "share_of_its_oxygens_on_Si": 0.3, "share_of_its_oxygens_on_Hf": 0.44}, "V": {"effective_coordination_number": 3.85, "oxygen_bond_angstrom": 1.703, "share_of_its_oxygens_on_Si": 0.0, "share_of_its_oxygens_on_Hf": 0.88}}, "Si_O_Si_bridges": 44, "oxygens_on_one_Si": 8, "O_O_bonds": 0}, "structure_from_the_learned_potentials": {"cell_angstrom": [10.5, 10.5, 31.0], "elements": "O Si Si Si O O O Si O O O O O O O Si O O Si Si O O Si O O Si O O Si O Si O Si O Si O O O Si O O O O O Si Si O O O Si O O O O Si O O Si O O O O O Si O Si O Si Si Si O O O O O Hf O Hf O O Hf Hf Hf Hf Hf O O O Hf O O O O Hf O Hf O O O O O O O O O O O O O Hf O Hf Hf O Hf Hf O O O O Hf Hf O O O Hf O O Hf O Hf Hf Hf O O O Hf O O O O Hf O O O O Mo O O O O Mo O O O O O O O O O O Mo O O O O O V Mo O V Mo O Mo", "tags": "1110101001101010110001001000111010000111111011110110101010000101001110101111211111112121212222212212122212221221222111112111222111222211221221211111111111111111111111111111111", "positions_angstrom": [[0.768, 8.934, 13.06], [6.104, 8.466, 10.489], [2.31, 8.72, 12.559], [6.634, 8.382, 7.677], [7.914, 8.199, 18.028], [3.826, 2.789, 8.992], [5.737, 6.899, 10.335], [9.465, 2.589, 8.445], [0.504, 2.255, 7.981], [9.082, 7.312, 13.455], [3.021, 10.18, 12.411], [0.215, 10.23, 7.939], [4.834, 9.406, 10.794], [9.564, 5.928, 6.258], [7.028, 8.456, 11.806], [0.152, 10.073, 6.303], [0.392, 5.994, 10.727], [4.097, 3.821, 11.393], [8.408, 1.641, 6.008], [4.251, 2.934, 7.453], [5.741, 6.997, 7.679], [4.793, 1.442, 11.637], [5.97, 5.375, 7.6], [7.142, 5.053, 6.536], [8.301, 6.305, 10.114], [5.689, 0.572, 6.27], [8.088, 7.968, 7.134], [10.138, 7.206, 8.568], [0.51, 2.117, 10.879], [2.292, 7.773, 11.2], [6.831, 5.693, 10.309], [8.391, 1.663, 7.643], [3.117, 3.768, 10.116], [6.766, 9.087, 9.119], [2.854, 0.858, 6.316], [1.548, 0.157, 5.644], [4.211, 0.313, 5.6], [1.127, 0.785, 10.167], [9.753, 6.982, 10.117], [7.462, 5.24, 14.107], [6.839, 4.797, 11.623], [8.665, 9.803, 13.105], [2.364, 5.463, 12.423], [4.683, 4.481, 7.153], [9.707, 8.596, 12.673], [4.6, 10.401, 12.041], [4.798, 3.968, 17.864], [9.599, 2.448, 10.096], [3.076, 2.492, 6.391], [6.258, 4.883, 13.122], [2.816, 5.365, 9.833], [6.43, 4.784, 9.036], [9.732, 8.303, 11.065], [9.149, 4.119, 8.049], [8.582, 6.277, 14.625], [2.651, 0.53, 7.926], [5.08, 6.015, 13.166], [9.586, 7.378, 7.035], [9.504, 0.503, 5.61], [8.792, 3.213, 5.61], [6.974, 1.133, 5.42], [1.661, 3.226, 10.615], [6.045, 9.573, 6.765], [4.485, 2.745, 12.517], [5.433, 1.809, 7.307], [8.686, 4.574, 6.555], [0.395, 1.862, 12.494], [7.094, 9.284, 13.201], [1.972, 6.188, 10.975], [1.196, 0.878, 8.56], [6.653, 2.284, 16.044], [10.424, 8.464, 6.137], [0.055, 0.321, 18.563], [9.044, 5.158, 21.487], [1.632, 2.639, 21.907], [6.704, 8.806, 21.455], [10.163, 1.274, 23.765], [3.027, 4.633, 21.598], [7.307, 0.087, 21.18], [8.017, 6.855, 16.081], [5.085, 5.251, 19.432], [1.306, 5.169, 18.954], [10.175, 3.361, 21.342], [6.356, 1.698, 20.588], [6.663, 5.053, 25.154], [1.035, 5.1, 21.144], [4.914, 9.005, 25.518], [5.01, 5.212, 21.559], [4.914, 7.637, 24.048], [1.994, 6.386, 17.446], [3.158, 3.802, 23.568], [6.662, 6.52, 23.759], [10.166, 3.802, 23.571], [10.162, 5.051, 25.157], [3.16, 1.273, 23.763], [8.444, 6.22, 18.248], [4.91, 3.755, 25.518], [1.415, 9.001, 25.52], [1.738, 6.705, 14.754], [10.162, 6.521, 23.763], [10.411, 7.992, 16.491], [1.414, 3.754, 25.53], [1.412, 0.944, 25.58], [8.412, 0.948, 25.579], [5.63, 3.409, 13.43], [8.409, 6.199, 25.577], [6.67, 3.8, 23.571], [4.914, 0.946, 25.572], [10.248, 5.275, 17.447], [4.913, 2.387, 24.047], [6.67, 9.05, 23.565], [0.619, 2.104, 17.8], [1.412, 7.636, 24.045], [1.411, 6.198, 25.578], [8.413, 7.638, 24.046], [3.194, 8.77, 21.291], [10.14, 6.527, 19.423], [3.333, 3.482, 20.07], [4.362, 10.374, 21.268], [5.035, 6.792, 18.046], [10.162, 10.298, 25.151], [3.187, 1.465, 20.843], [4.767, 1.528, 19.253], [8.269, 7.633, 21.955], [3.164, 6.522, 23.763], [6.665, 10.301, 25.15], [10.165, 9.05, 23.564], [8.135, 2.812, 21.824], [10.154, 6.984, 21.337], [7.045, 6.074, 19.792], [1.412, 2.389, 24.054], [8.414, 2.391, 24.052], [3.162, 10.298, 25.15], [8.418, 3.756, 25.529], [9.982, 1.259, 20.99], [6.403, 3.682, 20.077], [3.161, 5.05, 25.155], [6.666, 1.272, 23.76], [5.777, 10.237, 13.16], [4.914, 6.198, 25.58], [8.416, 9.004, 25.521], [7.091, 4.687, 21.621], [3.162, 9.05, 23.563], [2.329, 1.453, 18.871], [0.083, 3.381, 19.326], [9.938, 5.54, 15.026], [3.309, 6.118, 13.868], [3.891, 1.701, 16.497], [9.958, 8.943, 20.538], [4.861, 2.317, 21.922], [3.398, 8.017, 13.572], [7.287, 8.771, 16.423], [8.157, 10.179, 16.19], [1.802, 10.352, 20.959], [5.559, 9.247, 16.922], [1.505, 7.656, 21.926], [4.913, 7.866, 21.942], [7.421, 1.678, 18.726], [3.216, 2.316, 13.488], [3.355, 8.676, 19.194], [5.949, 8.761, 19.558], [9.403, 2.4, 16.752], [0.642, 6.489, 16.232], [3.67, 5.06, 15.124], [6.88, 8.433, 14.562], [7.602, 4.473, 17.627], [2.078, 3.59, 17.607], [1.132, 3.884, 14.331], [4.834, 8.422, 18.389], [7.71, 2.694, 17.287], [3.12, 5.919, 19.894], [0.149, 10.436, 20.24], [3.73, 2.515, 17.957], [1.174, 1.512, 15.554], [1.455, 2.293, 14.017]]}, "structure_after_r2SCAN": {"cell_angstrom": [10.5, 10.5, 31.0], "elements": "O Si Si Si O O O Si O O O O O O O Si O O Si Si O O Si O O Si O O Si O Si O Si O Si O O O Si O O O O O Si Si O O O Si O O O O Si O O Si O O O O O Si O Si O Si Si Si O O O O O Hf O Hf O O Hf Hf Hf Hf Hf O O O Hf O O O O Hf O Hf O O O O O O O O O O O O O Hf O Hf Hf O Hf Hf O O O O Hf Hf O O O Hf O O Hf O Hf Hf Hf O O O Hf O O O O Hf O O O O Mo O O O O Mo O O O O O O O O O O Mo O O O O O V Mo O V Mo O Mo", "tags": "1110101001101010110001001000111010000111111011110110101010000101001110101111211111112121212222212212122212221221222111112111222111222211221221211111111111111111111111111111111", "positions_angstrom": [[0.815, 8.856, 13.1], [6.136, 8.452, 10.498], [2.36, 8.641, 12.607], [6.634, 8.382, 7.677], [7.828, 7.982, 18.043], [3.826, 2.789, 8.992], [5.772, 6.887, 10.348], [9.465, 2.589, 8.445], [0.504, 2.255, 7.981], [9.142, 7.232, 13.444], [3.064, 10.108, 12.475], [0.215, 10.23, 7.939], [4.856, 9.362, 10.833], [9.564, 5.928, 6.258], [7.09, 8.446, 11.791], [0.152, 10.073, 6.303], [0.425, 5.964, 10.706], [4.088, 3.743, 11.426], [8.408, 1.641, 6.008], [4.251, 2.934, 7.453], [5.741, 6.997, 7.679], [4.83, 1.376, 11.67], [5.97, 5.375, 7.6], [7.142, 5.053, 6.536], [8.33, 6.276, 10.13], [5.689, 0.572, 6.27], [8.088, 7.968, 7.134], [10.138, 7.206, 8.568], [0.51, 2.116, 10.886], [2.326, 7.733, 11.222], [6.853, 5.674, 10.314], [8.391, 1.663, 7.643], [3.125, 3.744, 10.136], [6.766, 9.087, 9.119], [2.854, 0.858, 6.316], [1.548, 0.157, 5.644], [4.211, 0.313, 5.6], [1.131, 0.787, 10.167], [9.781, 6.958, 10.122], [7.521, 5.16, 14.065], [6.835, 4.752, 11.608], [8.717, 9.731, 13.153], [2.328, 5.411, 12.454], [4.683, 4.481, 7.153], [9.76, 8.536, 12.694], [4.637, 10.341, 12.092], [4.72, 3.779, 17.894], [9.599, 2.441, 10.094], [3.076, 2.492, 6.391], [6.278, 4.827, 13.119], [2.869, 5.348, 9.872], [6.43, 4.784, 9.036], [9.777, 8.273, 11.078], [9.149, 4.119, 8.049], [8.634, 6.192, 14.602], [2.651, 0.53, 7.926], [5.108, 5.958, 13.187], [9.586, 7.378, 7.035], [9.504, 0.503, 5.61], [8.792, 3.213, 5.61], [6.974, 1.133, 5.42], [1.653, 3.226, 10.591], [6.045, 9.573, 6.765], [4.506, 2.675, 12.547], [5.433, 1.809, 7.307], [8.686, 4.574, 6.555], [0.412, 1.877, 12.5], [7.144, 9.215, 13.22], [1.998, 6.154, 11.004], [1.196, 0.878, 8.56], [6.627, 2.071, 16.092], [10.424, 8.464, 6.137], [-0.02, 0.034, 18.559], [8.951, 4.854, 21.443], [1.506, 2.322, 21.896], [6.583, 8.512, 21.432], [10.034, 0.973, 23.75], [2.956, 4.388, 21.626], [7.151, -0.196, 21.168], [8.052, 6.724, 16.061], [4.989, 5.086, 19.442], [1.258, 4.856, 18.98], [10.08, 3.061, 21.323], [6.323, 1.498, 20.613], [6.534, 4.752, 25.138], [0.944, 4.801, 21.154], [4.786, 8.704, 25.502], [4.921, 4.974, 21.576], [4.786, 7.336, 24.032], [2.024, 6.046, 17.493], [3.03, 3.502, 23.552], [6.534, 6.22, 23.744], [10.038, 3.502, 23.555], [10.034, 4.751, 25.141], [3.032, 0.973, 23.747], [8.395, 6.025, 18.259], [4.781, 3.455, 25.503], [1.287, 8.701, 25.504], [1.847, 6.593, 14.872], [10.033, 6.221, 23.748], [10.491, 7.762, 16.659], [1.286, 3.454, 25.515], [1.283, 0.644, 25.565], [8.284, 0.647, 25.564], [5.671, 3.344, 13.426], [8.28, 5.899, 25.562], [6.541, 3.5, 23.555], [4.785, 0.645, 25.557], [10.227, 5.036, 17.426], [4.785, 2.086, 24.031], [6.542, 8.749, 23.549], [0.585, 1.799, 17.804], [1.284, 7.336, 24.029], [1.283, 5.897, 25.562], [8.285, 7.338, 24.03], [3.064, 8.438, 21.212], [10.072, 6.23, 19.432], [3.16, 3.289, 20.042], [4.161, 10.074, 21.254], [4.922, 6.586, 18.013], [10.034, 9.998, 25.135], [3.063, 1.187, 20.828], [4.71, 1.326, 19.282], [8.132, 7.309, 21.946], [3.036, 6.222, 23.748], [6.536, 10.001, 25.134], [10.036, 8.75, 23.548], [7.981, 2.537, 21.796], [10.038, 6.694, 21.344], [6.956, 5.897, 19.776], [1.283, 2.088, 24.038], [8.286, 2.09, 24.036], [3.033, 9.997, 25.134], [8.289, 3.456, 25.513], [9.835, 0.978, 20.978], [6.294, 3.5, 20.08], [3.033, 4.75, 25.139], [6.538, 0.972, 23.744], [5.826, 10.168, 13.196], [4.786, 5.898, 25.565], [8.288, 8.704, 25.505], [6.985, 4.457, 21.639], [3.033, 8.749, 23.547], [2.28, 1.172, 18.869], [0.018, 3.086, 19.31], [10.002, 5.454, 14.976], [3.322, 5.999, 13.902], [3.881, 1.472, 16.533], [9.8, 8.644, 20.521], [4.738, 2.054, 21.895], [3.427, 7.91, 13.598], [7.254, 8.599, 16.429], [8.146, 10.004, 16.279], [1.643, 10.056, 20.931], [5.511, 9.055, 16.892], [1.38, 7.367, 21.915], [4.786, 7.594, 21.921], [7.42, 1.516, 18.77], [3.248, 2.24, 13.523], [3.233, 8.488, 19.097], [5.809, 8.528, 19.536], [9.394, 2.178, 16.737], [0.669, 6.258, 16.299], [3.714, 4.837, 15.054], [6.92, 8.311, 14.543], [7.589, 4.276, 17.624], [2.011, 3.297, 17.598], [1.197, 3.723, 14.541], [4.724, 8.226, 18.329], [7.712, 2.492, 17.305], [3.044, 5.772, 19.991], [0.007, 10.138, 20.237], [3.697, 2.295, 17.984], [1.185, 1.246, 15.5], [1.486, 2.164, 14.055]]}, "run_times": ["melt and quench of 2 cells with the learned potential PET-MAD, 64 runs (175 atoms): 3,344 to 6,126 s each on 4 vCPUs (AMD EPYC, Intel Xeon).", "r²SCAN relaxation, 128 runs (175 atoms): 108 to 1,922 s each on 16 vCPUs (AMD EPYC, Intel Xeon).", "HSE06 single point, 3 runs (175 atoms): 608 to 1,364 s each on 16 vCPUs (AMD EPYC, Intel Xeon)."]}